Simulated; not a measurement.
{"formula": "La3Fe", "space_group": "P-1", "property": "Mössbauer parameters", "of": {"nucleus": "57Fe"}, "method": {"name": "r²SCAN", "program": "dft", "known_error": "In our tests its isomer shifts missed 37 measured ones by 0.07 mm/s on average, and its splittings were typically a quarter off, but far more in FeSi, FeP and FeSe and where d orbitals are nearly degenerate."}, "notes": ["The parameters are for atoms at rest. Velocities are for the γ ray of 14.41 keV. The splitting has the sign of eQVzz, for the excited level's tabulated quadrupole moment Q of +160 mb (Stone, IAEA, INDC(NDS)-0833, 2021).", "The isomer shift is against α-iron, at room temperature, from the density at the nucleus by a straight line that is fitted to the measured shifts of 37 sites.", "The remaining notes are on the crystal's structure and ground state.", "r²SCAN puts the magnetic metals Cr, Fe and Co too low in energy beside many of their compounds, so one that has been made can seem unstable, most of all where that element is among its competing phases."], "caution": "The crystal's structure or ground state is in some doubt; see the notes after the results.", "values": {"sites": {"Fe": {"isomer_shift_mm_per_s": -0.15, "quadrupole_splitting_mm_per_s": -1.79, "Vzz_1e21_V_per_m2": -10.5, "asymmetry": 0.4, "Vzz_axis": "at 87° to its shortest bond (to La)"}}}, "structure": {"cell": {"a": 3.918, "b": 6.751, "c": 9.774, "alpha": 89.93, "beta": 97.12, "gamma": 105.41}, "sites": [["La", "2i", 0.2732, 0.2012, 0.3995], ["La", "2i", 0.0642, 0.7122, 0.2488], ["La", "2i", 0.5793, 0.8019, 0.9397], ["Fe", "2i", 0.1935, 0.0352, 0.7204]], "relaxed_in": "r²SCAN", "starting_structure": "a calculated one from the Alexandria database"}, "ground_state": {"method": "r²SCAN", "program": "dft", "energy_above_hull_meV_per_atom": 185, "magnetic_order": "none"}, "notes_on_the_results": {"notes": ["By Löwdin's projections, Fe's d orbitals hold 7.08 electrons, and dxy + dx²−y² − (dxz + dyz)/2 − dz² is −0.01, with z along the axis of Vzz. These counts move charge from anions to cations, so they compare only between sites with like neighbours, and to about 0.03 electron. A positive imbalance makes Vzz more positive, but uneven p orbitals, which aren't counted, often outweigh it.", "The remaining notes are on the crystal's structure and ground state.", "The crystal's relaxation moved far from the starting structure.", "Another structure of this formula, one built by analogy with a form of La₃Ni, in space group Pnma, lies 36 meV per atom below the crystal."]}, "run_times": {"this_property": ["r²SCAN single point with electric field gradients, 2 runs (8 atoms): 75 s (840 k-points) and 2.2 min (1,764 k-points) on 16 vCPUs (Intel Xeon).", "r²SCAN single point (8 atoms, 396 k-points): 49 s on 16 vCPUs (Intel Xeon).", "Together these used 69 vCPU-minutes."]}}